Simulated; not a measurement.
{"formula": "FeCr2O4", "space_group": "I4_1/amd", "property": "electronic permittivity and Born charges", "method": {"name": "HSE06 perturbation theory, with the ions held, on the structure from r²SCAN+U (U = 2.5 eV on Fe and 1 eV on Cr), in its magnetic order", "program": "dft", "known_error": "In our tests of HSE06 on 15 magnetic insulators, beside four in which it gave no value or didn't finish, the electronic permittivity was typically 6% from the measured one, and no crystal's mean error was much over 10%, except in two compounds of Eu, whose values were 20 and 51% too high."}, "notes": ["The indices and the reflectance, at normal incidence, hold well below the gap and above the vibrations, and the polarisability is by Clausius and Mossotti's relation. A single permittivity is a mean over directions, and the single index and the reflectance follow from the mean electronic permittivity. The principal indices are listed lowest first, and the birefringence is their spread.", "Tensors have x along a and y in the plane of a and b, and a Born tensor is that of the atom at its site's listed position, with a row for each direction of the field.", "The structure's stability wasn't tested in HSE06.", "The remaining notes are on the crystal's structure and ground state.", "In our tests on oxides, the gap in r²SCAN with a U missed measured ones by 0.5 eV on average, and was about as often too wide as too narrow.", "r²SCAN+U can choose the wrong magnetic order, or give one to a crystal that really has none.", "With a U, an order of the d orbitals can distort a crystal far more than it really does."], "caution": "The crystal's structure or ground state is in some doubt; see the notes after the results.", "values": {"electronic_permittivity": 4.87, "refractive_index": 2.21, "principal_refractive_indices": [2.109, 2.254, 2.254], "birefringence": 0.145, "reflectance_below_the_gap": 0.142, "electronic_polarisability_Å3_per_formula_unit": 9.96, "electronic_permittivity_tensor": [[5.08, 0, 0], [0, 5.08, 0], [0, 0, 4.45]], "born_charges_e": [{"site": "Fe", "mean": 2.73, "tensor": [[2.98, 0, 0], [0, 2.98, 0], [0, 0, 2.24]]}, {"site": "Cr", "mean": 3.25, "tensor": [[2.91, 0, 0], [0, 3.74, -0.8], [0, -0.79, 3.09]]}, {"site": "O", "mean": -2.31, "tensor": [[-2.31, 0, 0], [0, -2.51, -0.08], [0, -0.01, -2.11]]}]}, "measured": ["Measured on FeCr2O4 (chromite, Fd-3m): refractive index 2.16 (at 589 nm, cubic).", "Measured on FeCr2O4 (chromite, Fd-3m): refractive index 2.16 (at 589 nm)."], "structure": {"origin_choice": 2, "cell": {"a": 5.895, "c": 8.522}, "sites": [["Fe", "4a", 0, 0.75, 0.125], ["Cr", "8d", 0, 0, 0.5], ["O", "16h", 0, 0.0228, 0.2658]], "relaxed_in": "r²SCAN+U (U = 2.5 eV on Fe and 1 eV on Cr)", "starting_structure": "a measured one from the Crystallography Open Database"}, "ground_state": {"method": "r²SCAN+U", "program": "dft", "energy_above_hull_meV_per_atom": 0, "magnetic_order": "ferrimagnetic"}, "notes_on_the_results": {"notes": ["The remaining notes are on the crystal's structure and ground state.", "The crystal's relaxation began in space group Fd-3m with 14 atoms in the primitive cell, and didn't keep that symmetry.", "Learned potentials relaxed some other structures of this formula and put them higher, and DFT didn't calculate them, so one may still be lower.", "The lowest calculated mixture of competing phases rests on the fitted energy of Fe, with which that metal's compounds are usually off by 0.1 eV for each of its atoms, and seldom by over 0.3. Alloys and other metal-rich compounds of Fe are left out in r²SCAN+U, and one of them might lower the mixture."]}, "run_times": {"this_property": ["HSE06 single point (14 atoms, 3×3×3 k-mesh, spin-polarised): 69 s on 16 vCPUs (AMD EPYC).", "HSE06 DFPT permittivity and Born charges with their ground state (14 atoms, 3×3×3 k-mesh, spin-polarised): 4.8 min on 16 vCPUs (AMD EPYC).", "Together these used 96 vCPU-minutes."]}}